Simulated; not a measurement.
{"formula": "La3Au2As4", "space_group": "C2/m", "property": "Mössbauer parameters", "of": {"nucleus": "197Au"}, "method": {"name": "r²SCAN+rVV10", "program": "dft", "known_error": "Those of linear gold(I) were 11 to 38% too small, and those of square-planar gold(III) up to 1.9 mm/s off, most of all where the measured one is near zero."}, "notes": ["Spin–orbit coupling is left out, which can move the gradients at and beside Au. In our tests it moved some heavy elements' by next to nothing, and Bi's in Bi₂Se₃ by over half."], "structure": {"cell": {"a": 14.033, "b": 4.197, "c": 8.887, "beta": 122.12}, "sites": [["La", "2a", 0, 0, 0], ["La", "4i", 0.3538, 0, 0.27], ["Au", "4i", 0.3385, 0, 0.6354], ["As", "4i", 0.0686, 0, 0.4089], ["As", "4i", 0.3239, 0, 0.9109]], "relaxed_in": "r²SCAN+rVV10", "starting_structure": "a calculated one from the Alexandria database"}, "values": {"sites": {"Au": {"isomer_shift_mm_per_s": null, "quadrupole_splitting_mm_per_s": 2.13, "Vzz_1e21_V_per_m2": 18.9, "asymmetry": 0.62, "Vzz_axis": "at 85° to its shortest bond (to As)"}}}, "ground_state": {"method": "r²SCAN+rVV10", "program": "dft", "energy_above_hull_meV_per_atom": 74, "magnetic_order": "none"}, "notes_on_the_results": {"notes": ["The parameters are for atoms at rest. Velocities are for the γ ray of 77.3 keV. The splitting has the sign of eQVzz, for the ground level's tabulated quadrupole moment Q of +547 mb (Stone, IAEA, INDC(NDS)-0833, 2021).", "At Au the isomer shift comes out as +1.05 mm/s.", "By Löwdin's projections in the DFT code, Au's d orbitals hold 9.63 electrons, and dxy + dx²−y² − (dxz + dyz)/2 − dz² is −0.07, with z along the axis of Vzz. These counts move charge from anions to cations, so they compare only between sites with like neighbours, and to about 0.03 electron. A positive imbalance makes Vzz more positive, but uneven p orbitals, which aren't counted, often outweigh it.", "The isomer shift is against a source in Pt, from the density at the nucleus by a straight line that is fitted to the measured shifts of 12 sites. It misses those by nearly a fifth of their range, so the shift isn't given as a value."]}, "run_times": {"this_property": ["r²SCAN+rVV10 single point with electric field gradients (9 atoms, 1,920 k-points): 68 s on 16 vCPUs (Intel Xeon).", "r²SCAN+rVV10 single point with electric field gradients on a coarser k-mesh as a check (9 atoms, 960 k-points): 3.3 min on 4 vCPUs (Intel Xeon).", "r²SCAN+rVV10 single point (9 atoms, 450 k-points): 20 s on 16 vCPUs (AMD EPYC).", "Together these used 37 vCPU-minutes."]}}